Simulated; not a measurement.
{"formula": "NaGeCl3", "space_group": "P2_1/c", "property": "refractive index and optical absorption", "method": {"name": "r²SCAN+rVV10 by independent particles, moved to HSE06's gap, without excitons, local fields, phonons or spin–orbit coupling", "program": "dft", "known_error": "In our tests on 54 crystals with direct gaps over 1.2 eV, it missed the refractive index measured below the gap by 3% on average, while Abbe numbers were about a quarter too high, and absorption near the edge was often only half the measured."}, "notes": ["Local fields would lower the index and the absorption most for light polarised perpendicular to its layers. In our tests on four layered semiconductors, that index less the one within the layers was 0.2 to 0.6 too high, so a large birefringence may be half the real one, and a small one many times too small or of the wrong sign.", "The onsets rest on HSE06's gap, which is too narrow in such halides, and leave out excitons, which lower a real edge and so take back part of that error. In our tests on five, that gap lay from 1.5 eV under the measured edge of absorption to 0.3 above it.", "If this is a halide perovskite, its gap with the coupling is far too narrow: in our tests by 0.5 eV with germanium, and in static cubic cells by 1.1 to 2.1 with tin and 1.5 with lead.", "Coordinates of k are in the reciprocal axes of the conventional cell.", "The remaining notes are on the crystal's structure and ground state.", "The gap of a halide in r²SCAN+rVV10 is typically 25 to 35% too narrow, by our tests."], "values": {"refractive_index_at_long_wavelengths": 1.83, "electronic_permittivity": 3.34, "refractive_index_at_589_nm": 1.88, "refractive_index_at_589_nm_by_polarisation": {"at 34° from a": 1.84, "at 19° from c": 1.87, "along b": 1.94}, "birefringence_at_long_wavelengths": 0.078, "birefringence_at_589_nm": 0.103, "abbe_number": 21, "onset_of_direct_absorption_at_1_per_μm_eV": 4.4, "onset_above_band_gap_eV": 0.1, "onset_of_direct_absorption_at_10_per_μm_eV": 4.42, "direct_absorption_at_589_nm_per_μm": 0, "efficiency_of_an_ideal_solar_cell_0.5_μm_thick_by_direct_absorption_percent": 0.0}, "structure": {"cell": {"a": 8.008, "b": 5.548, "c": 12.704, "beta": 105.01}, "sites": [["Na", "4e", 0.0994, 0.0629, 0.162], ["Ge", "4e", 0.3826, -0.0281, 0.8455], ["Cl", "4e", 0.1256, 0.5604, 0.1983], ["Cl", "4e", 0.2225, -0.0343, 0.9799], ["Cl", "4e", 0.3887, 0.1062, 0.334]], "relaxed_in": "r²SCAN+rVV10", "starting_structure": "a calculated one from the Alexandria database"}, "ground_state": {"method": "r²SCAN+rVV10", "program": "dft", "energy_above_hull_meV_per_atom": 28, "magnetic_order": "none"}, "notes_on_the_results": {"notes": ["Every transition is moved up by 0.59 eV, which makes the least direct gap 4.40 eV, as in HSE06. The band gap in HSE06 is 4.30 eV, and without phonons nothing is absorbed between the two.", "The transition across r²SCAN+rVV10's least direct gap, at a point near k = (0.4, 0.5, −0.6), is allowed: its Kane energy 2|p|²/m is 1.13 eV, as a mean over polarisations. Several states lie at each end, and the Kane energy is summed over those at one end. Another strong transition lies only 0.03 eV higher, and isn't counted.", "Some polarisation reaches 1 per μm at 4.40 eV, and at 4.54 eV all of them do, a spread of 0.14 eV. The first polarisation lies along b and the last at 39° from a, 90° apart.", "Up to 11 eV, the mean ε₂, smoothed by 0.1 eV, has peaks of 2.8 at 4.6 eV, 3.3 at 5.8 eV and 3.4 at 7.2 eV."]}, "run_times": {"this_property": ["HSE06 single point with band energies (20 atoms, 12 k-points, bands at 7 k-points): 36 s on 16 vCPUs (Intel Xeon).", "r²SCAN+rVV10 single point with independent-particle optics (20 atoms, 36 k-points, 18-point k-mesh for the optics, 186 bands, k·p interpolation between the k-points): 19 s on 16 vCPUs (AMD EPYC).", "r²SCAN+rVV10 single point with independent-particle optics (20 atoms, 36 k-points, 1 k-point for the optics, 48 empty bands): 21 s on 16 vCPUs (Intel Xeon).", "Together these used 20 vCPU-minutes."]}}